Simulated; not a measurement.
{"formula": "RhIrPt2", "space_group": "P4/nmm", "property": "electric field gradients and quadrupole couplings", "method": {"name": "r²SCAN", "program": "dft", "known_error": "In our tests on 74 crystals, 83 quadrupole couplings of various elements lay typically 10% from the measured ones, and within 25% four times in five, though small ones can be far off."}, "notes": ["Spin–orbit coupling is left out, which can move the gradients at and beside Ir and Pt. In our tests it moved some heavy elements' by next to nothing, and Bi's in Bi₂Se₃ by over half."], "caution": "Some of these results are doubtful; see the notes after them.", "values": {"sites": null}, "structure": {"origin_choice": 2, "cell": {"a": 3.871, "c": 7.806}, "sites": [["Rh", "2c", 0.25, 0.25, 0.2387], ["Ir", "2a", 0.75, 0.25, 0], ["Pt", "2b", 0.75, 0.25, 0.5], ["Pt", "2c", 0.25, 0.25, 0.7578]], "relaxed_in": "r²SCAN", "starting_structure": "a calculated one from the Alexandria database"}, "ground_state": {"method": "r²SCAN", "program": "dft", "energy_above_hull_meV_per_atom": 11, "magnetic_order": "none"}, "notes_on_the_results": {"notes": ["The gradients are for atoms at rest. Vzz is the tensor's principal value of largest size, in 10²¹ V/m², and η its asymmetry. C_Q is the size of eQVzz/h, for ¹⁹¹Ir, which has spin 3/2 and Q = +816 mb (Stone, IAEA, INDC(NDS)-0833, 2021). A site's number counts its element's sites in the structure's order. None is given as a value, since a gradient at Ir didn't settle.", "The gradient at Ir didn't settle, since its Vzz of about −0.29 changes by 0.16 on a coarser mesh of k-points.", "Vzz at other sites: Rh +0.06, Pt1 +0.67, Pt2 −1.89. Vzz at Rh is unsure, since it changes much with the k-points.", "At another element's site that isn't called unsure, a coarser mesh of k-points may change the gradient by up to a quarter, or by 0.04 × 10²¹ V/m² where it is small."]}, "run_times": {"this_property": ["r²SCAN single point with electric field gradients (8 atoms, 3,388 k-points, 800 eV cutoff): 29 s on 16 vCPUs (AMD EPYC).", "r²SCAN single point with electric field gradients (8 atoms, 1,568 k-points, 800 eV cutoff): 1.9 min on 4 vCPUs (Intel Xeon).", "Together these used 15 vCPU-minutes."]}}